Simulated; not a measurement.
{"formula": "TaRhS4", "space_group": "Pmn2_1", "property": "spin–orbit splittings at the band edges", "method": {"name": "r²SCAN with spin–orbit coupling", "program": "dft", "known_error": "In our tests on 11 semiconductors with no atom heavier than tellurium, r²SCAN's split-off energies were typically 5% under the measured ones (in Carrier and Wei, arXiv:cond-mat/0403409), while its gaps are usually too narrow, and its spin splittings have had only one test against measurement (Sakano et al., arXiv:1205.3005)."}, "notes": ["The bands, and so the gap, were made self-consistent with spin–orbit coupling, with no atom moved.", "Coordinates of k are in the reciprocal axes of the conventional cell."], "caution": "Some of these results are doubtful; see the notes after them.", "structure": {"cell": {"a": 3.447, "b": 11.398, "c": 11.79}, "sites": [["Rh", "2a", 0, 0.0347, 0], ["Rh", "2a", 0, 0.2357, 0.498], ["Ta", "2a", 0, 0.5527, 1.001], ["Ta", "2a", 0, 0.7535, 0.4986], ["S", "2a", 0, 0.057, 0.3955], ["S", "2a", 0, 0.1907, 0.8635], ["S", "2a", 0, 0.3528, 0.1108], ["S", "2a", 0, 0.3907, 0.636], ["S", "2a", 0, 0.5535, 0.3899], ["S", "2a", 0, 0.7018, 0.8675], ["S", "2a", 0, 0.8563, 0.102], ["S", "2a", 0, 0.9039, 0.6311]], "relaxed_in": "r²SCAN+rVV10", "starting_structure": "a guess, made by putting other elements into another crystal's structure, and relaxing or resizing it with learned potentials"}, "values": {"r²SCAN_gap_without_the_coupling_eV": 0.53, "r²SCAN_gap_with_the_coupling_eV": 0.53, "valence_top_at": "near k = (0.06, 0.47, 0.44)", "conduction_bottom_at": "Γ", "valence_spin_splitting_meV": 1, "conduction_spin_splitting_meV": 0, "conduction_spin_splitting_coefficient_α_eV_Å": 0.13}, "ground_state": {"method": "r²SCAN+rVV10", "program": "dft", "energy_above_hull_meV_per_atom": 0, "magnetic_order": "none"}, "notes_on_the_results": {"notes": ["r²SCAN's gap with the coupling, 0.53 eV, is well under HSE06's with spin–orbit coupling, 0.99, which can make the spin splittings many times too large.", "Without the coupling, neither edge is a threefold level that lies clear of the other bands, so no split-off energy is given.", "Spins at the valence edge: the band's two branches lie within 1 meV of each other. The edge lies 0.107 Å⁻¹ from the zone-boundary point k = (0, 0.5, 0.5), where time reversal makes them meet, and 24 meV higher than the band there. That is more than the splitting, so the edge has been moved by something else, and no linear coefficient describes it.", "Spins at the conduction edge: the band's two branches lie within 1 meV of each other. Near Γ they part by 2αk, with a linear coefficient α of 0.13 eV Å along [1 0 0] and next to nothing across it. The spins keep mostly to one axis, along [0 1 0]. Their component along it makes up 95% of their squared length, with each direction of k weighted by its splitting squared. Rashba's pattern makes up 28% of the spins' squared length, with the same weights.", "The remaining notes are on the crystal's structure and ground state.", "At its size, the gap in r²SCAN+rVV10 is typically 20 to 40% too narrow, by our tests, and can be under half the real one."]}, "run_times": {"this_property": ["r²SCAN single point (24 atoms, 24 k-points): 22 s on 4 vCPUs (AMD EPYC).", "r²SCAN single point (24 atoms, 96 k-points): 17 s on 16 vCPUs (AMD EPYC).", "r²SCAN single point with band energies, 3 runs (24 atoms, 48 k-points): from 19 s (bands at 27 k-points) to 29 s (bands at 62 k-points) on 16 vCPUs (AMD EPYC), summing to 67 s.", "r²SCAN+SOC single point with band energies (24 atoms, 32 k-points, with a search for the band edges over many further k-points): 2.4 min on 16 vCPUs (AMD EPYC).", "Together these used 63 vCPU-minutes."]}}